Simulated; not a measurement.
{"formula": "MgIn2O4", "space_group": "P4_122", "property": "refractive index and optical absorption", "method": {"name": "r²SCAN by independent particles, moved to HSE06's gap, without excitons, local fields, phonons or spin–orbit coupling", "program": "dft", "known_error": "In our tests on 54 crystals with direct gaps over 1.2 eV, it missed the refractive index measured below the gap by 3% on average, while Abbe numbers were about a quarter too high, and absorption near the edge was often only half the measured."}, "notes": ["The onsets share the error of HSE06's gap. In our tests on 31 oxides and halides of Zn, Cd, Ga, In, Ge, Sn or Sb, HSE06's gap was nearly always narrower than the measured one, by 0.55 eV on average.", "The remaining notes are on the crystal's structure and ground state.", "The gap of an oxide of Zn, Cd, In or tetravalent Sn in r²SCAN is often half the real one."], "values": {"refractive_index_at_long_wavelengths": 1.92, "electronic_permittivity": 3.7, "refractive_index_at_589_nm": 1.98, "birefringence_at_long_wavelengths": 0.002, "birefringence_at_589_nm": 0.002, "abbe_number": 19, "onset_of_direct_absorption_at_1_per_μm_eV": 3.32, "onset_above_band_gap_eV": 0.27, "onset_of_direct_absorption_at_10_per_μm_eV": 3.9, "direct_absorption_at_589_nm_per_μm": 0, "efficiency_of_an_ideal_solar_cell_0.5_μm_thick_by_direct_absorption_percent": 2.4}, "structure": {"cell": {"a": 6.278, "c": 8.883}, "sites": [["Mg", "4a", 0, 0.2371, 0], ["In", "4b", 0.5, 0.2374, 0], ["In", "4c", 0.2485, 0.2485, 0.375], ["O", "8d", 0.0137, 0.2434, 0.7644], ["O", "8d", 0.2447, 0.4752, 0.9946]], "relaxed_in": "r²SCAN", "starting_structure": "a calculated one from the Open Quantum Materials Database"}, "ground_state": {"method": "r²SCAN", "program": "dft", "energy_above_hull_meV_per_atom": 27, "magnetic_order": "none"}, "notes_on_the_results": {"notes": ["Every transition is moved up by 0.95 eV, which makes the least direct gap 3.07 eV, as in HSE06. That is also its band gap, to within 0.02 eV.", "The transition across r²SCAN's least direct gap, at Γ, is weak: its Kane energy 2|p|²/m is 0.36 eV, as a mean over polarisations (0.53 across c and 0.00 along c). That is summed over the 2 transitions within about 0.03 eV of the lowest. The first transition at that point whose mean Kane energy is 1 eV or more lies 0.26 eV higher.", "Up to 10 eV, the mean ε₂, smoothed, has a peak of 2.6 at 6.6 eV.", "Sunlight (AM1.5G) offers 1.6 mA/cm² above the band gap of 3.05 eV, of which a film 500 nm thick on a mirror, with no reflection at its front, absorbs 1.0. With only the radiative loss of a perfect absorber with that gap, a film's efficiency would be 2.4%."]}, "run_times": {"this_property": ["HSE06 single point (28 atoms, 32 k-points): 32 s on 16 vCPUs (AMD EPYC).", "r²SCAN single point with independent-particle optics, 2 runs (28 atoms, 64 k-points): 33 s (1 k-point for the optics, 39 empty bands) and 11 min (78 empty bands) on 4 vCPUs (AMD EPYC).", "Together these used 56 vCPU-minutes."]}}